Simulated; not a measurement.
{"formula": "TlCl", "space_group": "Pm-3m", "property": "the optical frequencies, with the atoms that move in each", "method": {"name": "lattice dynamics at Γ, starting from the crystal as relaxed in r²SCANh", "program": "our DFT code", "run_in": "r²SCANh", "as_run": ["Our DFT code calculated the vibrations at Γ by perturbation theory in r²SCANh, for the relaxed crystal."], "in_general": "The harmonic frequencies at the zone centre of the primitive cell are calculated in the ground state's own method and magnetic order, for a metal or an insulator. They leave out the longitudinal shift, anharmonicity and the rest of the zone, so they can't show that a crystal is stable. Against 15 or more crystals' measurements, r²SCAN's and HSE06's highest frequency was typically 2 or 3% off, more if soft. Our DFT code gives the force constants, or VASP the forces on displaced atoms, from which our own scripts take them. The scripts impose the crystal's symmetry and the acoustic sum rule, and find the modes."}, "notes": ["Our DFT code calculated the vibrations at Γ by perturbation theory in r²SCANh, for the relaxed crystal."], "values": {"lowest_optical_vibration_at_Γ_in_cm⁻¹": 45, "highest_vibration_at_Γ_without_the_longitudinal_shift_in_cm⁻¹": 45}, "structure": {"cell": {"a": 3.839}, "sites": [["Tl", "1a", 0, 0, 0], ["Cl", "1b", 0.5, 0.5, 0.5]], "relaxed_in": "r²SCANh", "starting_structure": "a measured one from the Crystallography Open Database"}, "notes_on_the_results": {"notes": ["Optical vibrations at Γ in cm⁻¹: 45 (×3). Its kinetic energy is 85% Cl and 15% Tl. In a polar crystal these are the transverse frequencies.", "Each element's frequency in cm⁻¹, if one of its atoms moved in every primitive cell, all in step, with the other atoms held, as a root mean square over sites and directions: Tl 17 and Cl 42. That leaves out the forces between an atom and its own copies, the nearest 3.8 Å away, so an atom that moved alone could be far faster. The root mean square of all the frequencies at Γ, with the three acoustic ones as zero, is 32 cm⁻¹."]}, "run_times": {"this_calculation": ["Our DFT code, r²SCANh DFPT Γ-point phonons with their ground state (2 atoms, 256 k-points): 40 s on 16 vCPUs (Intel Xeon)."]}}